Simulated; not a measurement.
{"step": "acac* + CH3OH* → Hacac* + CH3O*", "abbreviations": {"Hacac": "acetylacetone (enol), C5H8O2", "acac": "acetylacetonate, C5H7O2"}, "face": "Ru(10-15)", "about": "Part of a network of reactions for the thermal atomic layer deposition of Ru on itself. The slab was cut from the crystal at rev-vdW-DF2's lattice (a = 2.711, c = 4.276 Å), and is 7.2 Å thick, with its lowest 50% of atoms held. It has narrow (0001) terraces, between steps of both close-packed sorts. In rev-vdW-DF2's tests of this slab with Cl, CO and an adatom, a finer k-mesh than the energies' moved an energy of adsorption by up to 0.01 eV (0.6%), a wider cell (where the site was the same) by 0.01 eV (0.6%), and more held layers by 0.13 eV (7.0%), where the percentages are of those energies' mean size.", "method": "Plane-wave PAW DFT in our DFT code. rev-vdW-DF2 made the structures and vibrations, from starts that learned potentials proposed, and r²SCAN+rVV10, optB88-vdW and RPBE are single points on those structures. optB88-vdW is close kin to rev-vdW-DF2, so their agreement shows little, and RPBE has no dispersion, so it binds large fragments too weakly. A star marks what is adsorbed. Each fragment is alone in its cell on a clean face, where a film that grows is crowded and rough. Energies are electronic, with no zero-point energy unless they say so. The slab is Ru80, with its lowest 40 atoms held, in a cell of 1.35 nm² by 25 Å, with a dipole correction. Its k-mesh is 2×2 shifted for structures and 3×3 for energies, which are extrapolated from a Gaussian smearing of 0.2 eV. Each energy had a search for lower electronic states. rev-vdW-DF2's also tested for a magnet, and the other methods have spin only where it found one. Wavenumbers are with the slab held still, so by the reduced mass the stretch of a bond to one of its atoms is too low, by up to about half where that atom is much the lighter. Reactants and products are each at their lowest found, and apart, from runs that aren't among those timed here. Atoms count as bonded within 1.22 times the sum of their covalent radii plus 0.1 Å, and hollows of different stacking aren't told apart.", "search": "The learned potential PET-MAD began 18 scans and 40 guesses with the bonds half made, and refined the lowest, which it also tried at 24 other places. Another learned potential climbed from 32 copies of the lowest tops. DFT tried 4 of the lowest paths, and a lower one may exist. Moves between sites and conformers are taken to be faster than the step. One calculator jumped between all these structures, which is the likely cause of any warning on its trajectory's energy.", "known_errors": ["Against 15 barriers of small molecules on Ru, Rh, Ir and NiAl, derived from measurements (three are those of functionals that match molecular beams, one of them RPBE), the mean absolute error was 0.41 eV (46% of the mean size) in rev-vdW-DF2, 0.50 (55%) in r²SCAN+rVV10, 0.35 (39%) in optB88-vdW and 0.16 (18%) in RPBE. On average rev-vdW-DF2 put the 7 from the gas 0.56 eV (77%) too low, the 5 splittings on the surface 0.29 eV (31%) too low and the 3 recombinations 0.28 eV (22%) too high. In rev-vdW-DF2, 29 differences between them of over 0.2 eV (0.87 on average) were 58% off, and 86% had the right sign. So rev-vdW-DF2 missed our pass mark (0.2 eV and 25%, with differences under 50% off and 85% right in sign). RPBE met it. Trends between faces are barely tested. No measured case had a halogen, a precursor or a large ligand, or was on Mo or a silicide.", "A random 162 steps were searched again on PET-MAD alone, about three times as hard and from another seed. In rev-vdW-DF2 its top was over 0.1 eV lower (about 14% of a typical barrier) in 24, and that much higher in 11. Only 10 of the lower ones were converged saddles that lead to the products, and those were at most 0.5 eV lower.", "As a test of the program alone, VASP made r²SCAN+rVV10 single points on the same structures for 1099 steps of smaller fragments without spin. Its barriers differed from our DFT code's by a mean 0.004 eV (0.6% of their mean size), and by at most 0.03."], "outcome": "The top is a saddle that was converged on DFT's forces, with a negative curvature along its mode. DFT relaxations from its two sides gave the structures before and after it. Those could stop at 0.05 eV/Å, so either may be a shelf and no true minimum.", "top_above_the_reactants_eV": {"rev-vdW-DF2": 0.29, "r²SCAN+rVV10": 0.35, "optB88-vdW": 0.28, "RPBE": 0.42, "range": "0.14 eV, 42% of their mean size (0.07 eV without RPBE)"}, "reaction_energy_eV": {"rev-vdW-DF2": -0.21, "r²SCAN+rVV10": -0.23, "optB88-vdW": -0.21, "RPBE": -0.1, "range": "0.13 eV, 69% of their mean size (0.02 eV without RPBE)", "signs": "agree"}, "rates": {"about": "By transition-state theory, at kT/h over the highest in free energy of the top and the two sides, with no tunnelling, diffusion or count of equivalent paths. Where two fragments meet, a constant is per site, and is to be multiplied by both coverages. The adsorbate's atoms vibrate harmonically on a rigid slab, with imaginary modes and those under 50 cm⁻¹ raised to that, which understates the entropy of what is loosely bound.", "°C": [200, 300, 400], "forward": {"rev-vdW-DF2_zero_point_change_to_the_top_eV": -0.09, "rev-vdW-DF2_prefactor_over_the_top_at_300_°C_per_s": "9.3e+11", "log10_rate_constant_per_s": {"rev-vdW-DF2": [9.8, 10.2, 10.4], "r²SCAN+rVV10": [9.2, 9.7, 10.0], "optB88-vdW": [9.9, 10.3, 10.5], "RPBE": [8.4, 9.1, 9.5], "range": [1.5, 1.2, 1.0], "range_without_RPBE": [0.7, 0.6, 0.5]}}, "backward": {"rev-vdW-DF2_zero_point_change_to_the_top_eV": -0.09, "rev-vdW-DF2_prefactor_over_the_top_at_300_°C_per_s": "3.0e+12", "log10_rate_constant_per_s": {"rev-vdW-DF2": [8.1, 8.9, 9.4], "r²SCAN+rVV10": [7.3, 8.2, 8.9], "optB88-vdW": [8.2, 9.0, 9.5], "RPBE": [8.0, 8.8, 9.3], "range": [0.9, 0.8, 0.6], "range_without_RPBE": [0.9, 0.8, 0.6]}}}, "in_rev-vdW-DF2": {"apart": {"acac*": "O to 1 Ru (×2); C to 1 Ru (×2)", "CH3OH*": "O to 1 Ru", "Hacac*": "O to 1 Ru (×2); C to 1 Ru (×2)", "CH3O*": "O to 2 Ru"}, "along_the_path": {"before": {"eV_against_the_top_on_the_structures_mesh": -0.58, "parting_O19–H20_Å": 0.99, "forming_O6–H20_Å": 1.83, "bonded": "C to 1 Ru (×2); O to 1 Ru (×3)"}, "top": {"eV_against_the_top_on_the_structures_mesh": 0.0, "parting_O19–H20_Å": 1.47, "forming_O6–H20_Å": 1.08, "bonded": "C to 1 Ru (×2); O to 1 Ru (×3)"}, "after": {"eV_against_the_top_on_the_structures_mesh": -0.18, "parting_O19–H20_Å": 3.3, "forming_O6–H20_Å": 0.98, "bonded": "C to 1 Ru (×2); O to 1 Ru (×3)"}}, "at_the_top": {"bonds_to_the_slab_Å": {"C5–Ru(s)": [2.28], "O6–Ru(s)": [2.11], "C7–Ru(s)": [2.2], "O14–Ru(s)": [2.08], "O19–Ru(s)": [2.02]}, "own_bonds_Å": {"C1–C5": 1.5, "C5–O6": 1.42, "C5–C7": 1.44, "C7–C9": 1.44, "C9–C10": 1.51, "C9–O14": 1.32, "C15–O19": 1.43}, "bader_charge_e": -0.91, "bader_charges_e": {"C1": 0.03, "C5": 0.35, "O6": -1.08, "C7": -0.12, "C9": 0.65, "C10": 0.01, "O14": -1.07, "C15": 0.47, "O19": -1.05}, "work_function_eV": {"clean": 4.87, "with_it": 4.33}, "d_band_centre_of_the_bonded_atoms_when_clean_eV": -1.32, "largest_move_of_a_slab_atom_Å": 0.12, "wavenumbers_cm-1": "364i 59 70 76 86 122 125 151 173 180 188 212 234 273 297 301 326 387 394 446 491 545 582 754 798 855 880 939 984 996 1005 1013 1080 1087 1117 1150 1164 1289 1317 1345 1354 1399 1408 1414 1416 1419 1426 1437 1439 2019 2879 2903 2920 2948 2966 2993 2999 3027 3035 3049", "structure_Å": "C1 0.00 0.00 2.29; H2 -0.18 -1.08 2.16; H3 -0.12 0.26 3.36; H4 -0.75 0.55 1.70; C5 1.39 0.35 1.85; O6 1.74 1.73 1.92; C7 2.56 -0.45 2.07; H8 3.47 0.12 2.31; C9 2.76 -1.87 2.08; C10 4.10 -2.35 2.61; H11 4.06 -2.32 3.71; H12 4.93 -1.71 2.28; H13 4.29 -3.38 2.29; O14 1.83 -2.79 1.88; C15 -0.31 4.61 2.42; H16 -1.26 4.37 1.91; H17 -0.34 4.22 3.45; H18 -0.19 5.70 2.45; O19 0.78 3.99 1.74; H20 1.07 2.58 2.03; Ru(s) 2.12 -0.62 -0.07; Ru(s) 1.83 1.99 -0.17; Ru(s) 2.35 -3.31 -0.07; Ru(s) 1.47 4.64 -0.05"}}, "notes_on_the_results": {"doubts": ["The minimum just before the top, with the reactants side by side, lies 0.29 eV below them apart, so the barrier from there is that much higher."]}, "run_times": ["a search for a fragment's poses with the learned potential PET-MAD (94 atoms): 1,312 s on 16 vCPUs (Intel Xeon).", "a search for a step's saddles with the learned potential PET-MAD (100 atoms): 1,646 s on 16 vCPUs (AMD EPYC).", "rev-vdW-DF2 search for a saddle and its ends in our DFT code, with the learned potential PET-MAD choosing the steps, 2 runs (100 atoms): 910 to 2,121 s each on 16 vCPUs (Intel Xeon).", "rev-vdW-DF2 relaxation of a slab in our DFT code (80 atoms): 45 s on 16 vCPUs (AMD EPYC).", "rev-vdW-DF2 single point on a slab in our DFT code, with a search for lower electronic states, 3 runs (80 to 100 atoms): 31 to 1,114 s each on 16 vCPUs (AMD EPYC, Intel Xeon).", "r²SCAN+rVV10 single point on a slab in our DFT code, with a search for lower electronic states, 2 runs (80 to 100 atoms): 170 to 437 s each on 16 vCPUs (AMD EPYC, Intel Xeon).", "optB88-vdW single point on a slab in our DFT code, with a search for lower electronic states, 2 runs (80 to 100 atoms): 45 to 87 s each on 16 vCPUs (AMD EPYC).", "RPBE single point on a slab in our DFT code, with a search for lower electronic states, 2 runs (80 to 100 atoms): 39 to 178 s each on 16 vCPUs (AMD EPYC, Intel Xeon).", "searches for saddles and their ends with a learned potential, and not DFT (100 atoms): 34 s on one shared H100.", "rev-vdW-DF2 force constants of an adsorbate by finite differences in our DFT code, 4 runs (100 atoms): 876 to 1,512 s each on 16 vCPUs (AMD EPYC, Intel Xeon)."]}